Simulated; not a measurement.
{"formula": "MgO", "space_group": "Fm-3m", "property": "the optical frequencies, with the atoms that move in each", "method": {"name": "lattice dynamics at Γ, starting from the crystal as relaxed in r²SCAN+D3", "program": "our DFT code", "run_in": "r²SCAN+D3", "as_run": ["Our DFT code calculated the vibrations at Γ by perturbation theory in r²SCAN+D3, for the relaxed crystal."], "in_general": "The harmonic frequencies at the zone centre of the primitive cell are calculated in the ground state's own method and magnetic order, for a metal or an insulator. They leave out the longitudinal shift, anharmonicity and the rest of the zone, so they can't show that a crystal is stable. Against 15 or more crystals' measurements, r²SCAN's and HSE06's highest frequency was typically 2 or 3% off, more if soft. Our DFT code gives the force constants, or VASP the forces on displaced atoms, from which our own scripts take them. The scripts impose the crystal's symmetry and the acoustic sum rule, and find the modes."}, "notes": ["Our DFT code calculated the vibrations at Γ by perturbation theory in r²SCAN+D3, for the relaxed crystal."], "values": {"lowest_optical_vibration_at_Γ_in_cm⁻¹": 413, "highest_vibration_at_Γ_without_the_longitudinal_shift_in_cm⁻¹": 413}, "structure": {"cell": {"a": 4.184}, "sites": [["Mg", "4a", 0, 0, 0], ["O", "4b", 0.5, 0.5, 0.5]], "relaxed_in": "r²SCAN+D3", "starting_structure": "a measured one from the Crystallography Open Database"}, "notes_on_the_results": {"notes": ["Optical vibrations at Γ in cm⁻¹: 413 (×3). Its kinetic energy is 60% O and 40% Mg. In a polar crystal these are the transverse frequencies.", "Each element's frequency in cm⁻¹, if one of its atoms moved in every primitive cell, all in step, with the other atoms held, as a root mean square over sites and directions: Mg 260 and O 320. That leaves out the forces between an atom and its own copies, the nearest 3.0 Å away, so an atom that moved alone could be far faster. The root mean square of all the frequencies at Γ, with the three acoustic ones as zero, is 292 cm⁻¹."]}, "run_times": {"this_calculation": ["Our DFT code, r²SCAN+D3 DFPT Γ-point phonons with their ground state (2 atoms, 8×8×8 k-mesh): 2 s on 4 vCPUs (Intel Xeon)."]}}